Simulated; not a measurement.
{"film": "amorphous In–Ga oxide (In:Ga = 3:1)", "defect": "one H in an oxygen vacancy", "method": "Plane-wave PAW DFT in VASP 6.6.1, with the potentials In_d, Ga_d_GW, Zn, O and H, at 450 eV, in a periodic amorphous cell of about 72 metal atoms, made self-consistent at the one k-point (¼, ¼, ¼). Each run begins with a rough one in PBEsol, which in a charged cell gives a BRMIX warning, as it starts from neutral atoms. Every run is a single point at a structure that r²SCAN relaxed in our DFT code, in a cell that a learned potential had quenched. A defect's structure is a minimum from a search about one site. It needn't be the lowest there, nor its charge the stable one. The cell has one defect for about 100 O, and a uniform background cancels any charge. Its O are matched to the perfect film's by the least movement, which also names any vacant site, and a distance from the defect is from the nearest of that site and its H. r²SCAN and LAK are meta-GGAs, and HSE06 is a screened hybrid. A hyperfine coupling, as ESR or ENDOR sees it, is between the cell's one unpaired electron and a nucleus, with the atoms at rest, scalar relativity and no spin–orbit coupling. It has an isotropic (Fermi contact) part and a dipolar one, and its principal values include both. The core's polarisation is included for O, and left out for the metals. The nuclear g-factors are 5.586 for ¹H, −0.758 for ¹⁷O, 1.231 for ¹¹⁵In, 1.344 for ⁶⁹Ga and 0.350 for ⁶⁷Zn, from PySCF's table. An atom's spin is that within its own sphere, so the atoms' spins add up to less than one, and H's small sphere holds only about 37% of a neutral H atom's. The spread is the share of the atoms over which the spin lies, by the participation ratio of their spins' sizes. The pattern's standard deviation is that in field of all the ESR lines together, resolved splittings included, from the couplings of all the cell's In, Ga and H, taken as those isotopes, over all directions, at a g of 2 and in a much greater field. It isn't one line's width, and where one nucleus gives most of it, ESR may see separate lines. In, Ga and Zn count as bonded to O within 2.65, 2.35 and 2.5 Å, and to H within 2.45, 2.2 and 2.25, and H to O within 1.3.", "film's_making": "The film is modelled by 8 cubic, periodic and stoichiometric cells of 180 atoms, with no surface and no hydrogen of their own. A learned potential cooled each from a melt, at 10 K/ps from 1,900 to 700 K, at no pressure. r²SCAN relaxed the cells to zero pressure, though a cube keeps a shear stress of about 1 GPa, and aged them: it put a vacancy (neutral, and +2) or a proton at each O, or a hydride beside each metal atom, relaxed, undid that and relaxed again, and kept any form that was over 0.04 eV lower with no O–O or metal–metal bond. A wider search can still find lower ones. A sputtered or ALD film isn't made so, and its structure may differ.", "known_errors": "Such a form is almost never the stable one, and many sites have none. Of about 2,100, 99% lay over the mean of the two neighbouring charges in HSE06, and a neutral H atom by 1.7 to 3.2 eV. In eight small radicals in r²SCAN, each element's largest principal values were on average within 3% of those of PySCF with all electrons. In another, whose spin lies in a p orbital of O, r²SCAN's isotropic part there was 50% too large, and HSE06's 4%. At a Zn with spin in its d shell, the core's term that is left out can exceed the isotropic coupling. In six defects' cells in r²SCAN, four k-points moved the largest isotropic coupling by at most 3%, though in three the gap closed, so a larger cell, which wasn't tried, might not hold the electron so. LAK's and HSE06's values are at r²SCAN's structure, and would differ at their own. No second code has repeated a film.", "lab_check": "Against the largest principal values at ten nuclei, of interstitial Zn in ZnSe, H in CaF₂, muonium in MgO and the radicals ZnH, GaO and InO, HSE06's median miss was 5%, with eight within 30%, which passes our bars of 15% and three quarters. r²SCAN's was 5%, and LAK's 6%. But the only Ga and In among them, in GaO and InO, were 46 and 68% too small in HSE06, 30 and 44% in r²SCAN, and 10 and 12% in LAK. We found no measured coupling of a vacancy, or in a film.", "series": "Hyperfine couplings: single H atoms in oxygen vacancies in amorphous In–Ga oxide (In:Ga = 3:1)", "cell": {"name": "cell 3, site 142", "atoms_with_no_defect": "In54 Ga18 O108", "side_Å": 13.35, "film's_density_g/cm³": 6.51}, "charge": "0", "hydrogen_is": "H on metal", "metals_about_the_vacant_site_in_the_perfect_film": "InGa2", "electrons": "one more than O²⁻, OH⁻, H⁻ and H₂ need", "spin's_spread": {"r²SCAN": 0.053, "LAK": 0.052, "HSE06": 0.049}, "atom_with_the_most_spin_in_its_sphere": {"r²SCAN": "Ga 70", "LAK": "Ga 70", "HSE06": "Ga 70"}, "nuclei,_which_are_any_H_and_the_atoms_with_the_most_spin_or_contact_density": [{"nucleus": "¹H of atom 179", "neighbours_(and_how_many_O_each_metal_has)": "Ga at 1.54 Å (3 O); nearest O at 2.26 and 2.53 Å", "spin_in_s,_p_and_d": {"r²SCAN": "0.005 0.000 0.000", "LAK": "0.004 0.000 0.000", "HSE06": "0.004 0.000 0.000"}, "isotropic_coupling_MHz": {"r²SCAN": 19.3, "LAK": 15.1, "HSE06": 14.5}, "principal_values_MHz": {"r²SCAN": [17.8, 18.9, 21.4], "LAK": [13.6, 14.6, 17.3], "HSE06": [13.0, 13.9, 16.6]}}, {"nucleus": "⁶⁹Ga of atom 70", "neighbours": "O at 1.78, 1.83 and 1.87 Å; nearest metal Ga at 3.00 Å", "from_the_defect_Å": 1.4, "in_the_perfect_film": "O at 1.82, 1.82, 1.83 and 1.84 Å; nearest metal Ga at 2.80 Å", "moved_from_there_Å": 0.53, "spin_in_s,_p_and_d": {"r²SCAN": "0.059 0.093 0.012", "LAK": "0.062 0.097 0.011", "HSE06": "0.061 0.096 0.014"}, "isotropic_coupling_MHz": {"r²SCAN": 1104, "LAK": 1176, "HSE06": 1127}, "principal_values_MHz": {"r²SCAN": [1039, 1044, 1230], "LAK": [1105, 1108, 1313], "HSE06": [1060, 1064, 1257]}}, {"nucleus": "¹⁷O of atom 150", "neighbours_(and_how_many_O_each_metal_has)": "Ga at 1.78 Å (3 O), In at 2.07 Å (6 O), In at 2.22 Å (6 O); H at 2.26 Å", "from_the_defect_Å": 1.92, "in_the_perfect_film": "Ga at 1.84 Å (4 O), Ga at 1.88 Å (4 O), In at 2.18 Å (6 O)", "moved_from_there_Å": 1.28, "spin_in_s,_p_and_d": {"r²SCAN": "0.004 0.095 0.000", "LAK": "0.004 0.097 0.000", "HSE06": "0.004 0.091 0.000"}, "isotropic_coupling_MHz": {"r²SCAN": -31.2, "HSE06": -28.5}, "principal_values_MHz": {"r²SCAN": [-11.6, -12.6, -69.3], "LAK": [-17.7, -18.4, -72.7], "HSE06": [-9.4, -10.8, -65.4]}}, {"nucleus": "¹⁷O of atom 92", "neighbours_(and_how_many_O_each_metal_has)": "Ga at 1.83 Å (3 O), In at 2.13 Å (5 O), In at 2.13 Å (6 O)", "from_the_defect_Å": 2.98, "in_the_perfect_film": "Ga at 1.83 Å (4 O), In at 2.09 Å (5 O), In at 2.15 Å (6 O)", "moved_from_there_Å": 0.03, "spin_in_s,_p_and_d": {"r²SCAN": "0.004 0.057 0.000", "LAK": "0.005 0.058 0.000", "HSE06": "0.005 0.056 0.000"}, "isotropic_coupling_MHz": {"r²SCAN": -39.0, "LAK": -41.2, "HSE06": -38.9}, "principal_values_MHz": {"r²SCAN": [-27.1, -27.6, -62.3], "LAK": [-29.6, -30.3, -63.5], "HSE06": [-27.1, -27.4, -62.1]}}, {"nucleus": "¹¹⁵In of atom 11", "neighbours": "O at 2.06, 2.09, 2.18, 2.24 and 2.28 Å; nearest metal Ga at 3.03 Å", "from_the_defect_Å": 2.2, "in_the_perfect_film": "O at 2.08, 2.10, 2.17, 2.22, 2.23 and 2.37 Å; nearest metal Ga at 3.09 Å", "moved_from_there_Å": 0.11, "spin_in_s,_p_and_d": {"r²SCAN": "0.015 0.018 0.008", "LAK": "0.014 0.018 0.008", "HSE06": "0.017 0.019 0.008"}, "isotropic_coupling_MHz": {"r²SCAN": 456, "LAK": 373, "HSE06": 469}, "principal_values_MHz": {"r²SCAN": [431, 432, 505], "LAK": [346, 347, 425], "HSE06": [442, 443, 522]}}, {"nucleus": "¹¹⁵In of atom 45", "neighbours": "O at 2.09, 2.10, 2.12 and 2.14 Å; nearest metal Ga at 3.00 Å", "from_the_defect_Å": 2.56, "in_the_perfect_film": "O at 2.12, 2.13, 2.13, 2.15 and 2.34 Å; nearest metal In at 3.22 Å", "moved_from_there_Å": 0.23, "spin_in_s,_p_and_d": {"r²SCAN": "0.009 0.012 0.007", "LAK": "0.007 0.012 0.007", "HSE06": "0.010 0.013 0.007"}, "isotropic_coupling_MHz": {"r²SCAN": 252, "LAK": 186, "HSE06": 275}, "principal_values_MHz": {"r²SCAN": [233, 235, 287], "LAK": [166, 167, 224], "HSE06": [255, 255, 314]}}, {"nucleus": "¹¹⁵In of atom 19", "neighbours": "O at 2.14, 2.14, 2.16, 2.21, 2.22 and 2.25 Å; nearest metal In at 2.99 Å", "from_the_defect_Å": 2.77, "in_the_perfect_film": "O at 2.10, 2.13, 2.17, 2.18, 2.19 and 2.25 Å; nearest metal In at 3.09 Å", "moved_from_there_Å": 0.14, "spin_in_s,_p_and_d": {"r²SCAN": "0.002 0.002 0.002", "LAK": "0.002 0.002 0.001", "HSE06": "0.002 0.002 0.001"}, "isotropic_coupling_MHz": {"r²SCAN": 52.6, "LAK": 45.1, "HSE06": 48.3}, "principal_values_MHz": {"r²SCAN": [49.6, 50.2, 58.2], "LAK": [41.8, 42.4, 51.0], "HSE06": [45.4, 45.8, 53.7]}}], "ESR_pattern's_standard_deviation_mT": {"whole": {"r²SCAN": 70.5, "LAK": 64.5, "HSE06": 72.8}, "without_the_nucleus_that_adds_most": {"r²SCAN": 52.7, "LAK": 44.1, "HSE06": 54.5}}, "run_times": ["r²SCAN single point with spin, and hyperfine couplings, in VASP (180 atoms): 1,440 s on 16 vCPUs (Intel Xeon).", "LAK single point with spin, and hyperfine couplings, in VASP (180 atoms): 3,337 s on 16 vCPUs (Intel Xeon).", "HSE06 single point with spin, and hyperfine couplings, in VASP (180 atoms): 2,670 s on 32 vCPUs (Intel Xeon)."]}